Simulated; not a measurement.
{"film": "amorphous In–Ga oxide (In:Ga = 1:2)", "defect": "one added H", "method": "Plane-wave PAW DFT in VASP 6.6.1, with the potentials In_d, Ga_d_GW, Zn, O and H, at 450 eV, in a periodic amorphous cell of about 72 metal atoms, made self-consistent at the one k-point (¼, ¼, ¼). Each run begins with a rough one in PBEsol, which in a charged cell gives a BRMIX warning, as it starts from neutral atoms. Every run is a single point at a structure that r²SCAN relaxed in our DFT code, in a cell that a learned potential had quenched. A defect's structure is a minimum from a search about one site. It needn't be the lowest there, nor its charge the stable one. The cell has one defect for about 100 O, and a uniform background cancels any charge. Its O are matched to the perfect film's by the least movement, which also names any vacant site, and a distance from the defect is from the nearest of that site and its H. r²SCAN and LAK are meta-GGAs, and HSE06 is a screened hybrid. A quadrupole coupling, as NMR sees it, is C_Q = eQV_zz/h, where V_zz is the largest principal value in size of the electric field gradient at the nucleus, with the atoms at rest and no spin. η is that tensor's asymmetry, from 0 to 1, and near 1 the sign of C_Q means little. Q is 2.85783 for ²H, −25.58 for ¹⁷O, 772 for ¹¹⁵In, 107 for ⁷¹Ga and 122 for ⁶⁷Zn, in mb (Pyykkö, Mol. Phys. 116, 1328, 2018), the last good to 8%. The cores are frozen, so their polarisation is left out. The atoms described are any H, any hydroxyl's O, the nearest metal to any H on metal and, where electrons are trapped, the nearby metal or pair of metals whose spheres gain most s electrons in r²SCAN. Beside an H, those must also match the metals that hold the electrons in our DFT code. If that leaves no O or no metal, the most changed one is added, which is that within 4 Å whose 1s level the defect moves most, up or down. In, Ga and Zn count as bonded to O within 2.65, 2.35 and 2.5 Å, and to H within 2.45, 2.2 and 2.25, and H to O within 1.3.", "film's_making": "The film is modelled by 8 cubic, periodic and stoichiometric cells of 180 atoms, with no surface and no hydrogen of their own. A learned potential cooled each from a melt, at 10 K/ps from 1,900 to 700 K, at no pressure. r²SCAN relaxed the cells to zero pressure, though a cube keeps a shear stress of about 1 GPa, and aged them: it put a vacancy (neutral, and +2) or a proton at each O, or a hydride beside each metal atom, relaxed, undid that and relaxed again, and kept any form that was over 0.04 eV lower with no O–O or metal–metal bond. A wider search can still find lower ones. A sputtered or ALD film isn't made so, and its structure may differ.", "known_errors": "Against PySCF's r²SCAN with all electrons in 11 small molecules, the gradients at In, Ga and Zn were on average 10 to 12% too small with the usual potentials, and 2 to 4% with semicore ones, which free the next s and p shells. With either they were about 4% too small at O, and 3% too large at H. In four cells of amorphous InGaZnO₄, semicore potentials raised In's by 10%, Ga's by 9% and Zn's by 4%. No value here is corrected for that. In five defects' cells with the usual potentials, a cutoff of 600 eV or four k-points moved an element's in r²SCAN by under 1% on average. No larger cell was tried, and no second code has repeated a film.", "lab_check": "Against seven measured couplings of Zn, Ga and O in crystalline oxides and hydroxides, r²SCAN's median miss was 20%, which misses our bar of 15%, LAK's 20% and HSE06's 18%. r²SCAN's were 20 to 26% too small at three Ga, 43% at the one Zn, and up to 17% too large at three O. With semicore potentials, which we tried afterwards, its median miss was 18%. We found none at In or H, or in a film.", "series": "Quadrupole couplings: added H atoms in amorphous In–Ga oxide (In:Ga = 1:2)", "cell": {"name": "cell 4, site 100", "atoms_with_no_defect": "In24 Ga48 O108", "side_Å": 13.1, "film's_density_g/cm³": 5.82}, "charge": "+1", "hydrogen_is": "a hydroxyl", "atoms_within_4_Å_of_the_defect_or_described_below,_by_their_numbers_in_this_cell,_xyz_in_Å": "H 180: 0.00 0.00 0.00; O 103: -0.29 0.95 -0.07; O 149: 0.37 -1.59 -0.40; Ga 63: -1.08 1.60 -1.62; Ga 39: 0.32 2.48 0.84; Ga 51: 1.49 -1.36 -1.90; O 84: -2.14 -0.56 -1.81; Ga 71: 0.73 -2.50 1.24; O 77: 1.35 1.51 2.18; O 98: -0.72 -1.79 2.29; In 16: -1.29 -2.43 -1.53; O 120: 3.07 0.79 -0.18; O 163: 2.50 -1.77 1.28; O 92: 1.85 0.24 -2.79; O 174: -0.39 3.27 -1.07; O 100: -3.35 0.40 0.90; In 13: -2.74 -1.38 1.80; O 140: -0.69 1.12 -3.34; O 159: -2.51 -2.80 0.27; Ga 38: -3.68 0.21 -0.93; O 85: 0.36 -2.46 -2.90; Ga 32: 3.08 1.77 1.42; O 90: -2.93 1.70 -1.86; Ga 37: 3.04 1.44 -1.97; O 154: -1.01 3.36 1.72; O 169: 1.93 3.38 0.53", "about_this_form": ["The film doesn't go back once this defect is undone, so its changes include a lasting rearrangement."], "nuclei": [{"nucleus": "²H of atom 180", "is": "a hydroxyl's H", "neighbours_(and_how_many_O_each_metal_has)": "nearest O at 0.994 and 1.68 Å; its O has Ga at 1.86 Å (4 O), Ga at 1.88 Å (5 O)", "C_Q_MHz": {"r²SCAN": 0.205, "LAK": 0.203, "HSE06": 0.205}, "η": {"r²SCAN": 0.08, "LAK": 0.08, "HSE06": 0.08}}, {"nucleus": "¹⁷O of atom 103", "is": "a hydroxyl's O", "neighbours_(and_how_many_O_each_metal_has)": "Ga at 1.86 Å (4 O), Ga at 1.88 Å (5 O); H at 0.994 Å", "from_the_defect_Å": 0.99, "in_the_perfect_film": "Ga at 1.88 Å (5 O), Ga at 1.90 Å (4 O), Ga at 1.92 Å (4 O)", "moved_from_there_Å": 0.42, "in_the_perfect_film_in_r²SCAN": {"C_Q_MHz": 5.02, "η": 0.34}, "C_Q_MHz": {"r²SCAN": 6.54, "LAK": 6.25, "HSE06": 6.75}, "η": {"r²SCAN": 0.64, "LAK": 0.73, "HSE06": 0.62}}, {"nucleus": "¹¹⁵In of atom 16", "is": "the most changed metal within 4 Å", "neighbours": "O at 2.06, 2.15, 2.18, 2.19, 2.20 and 2.29 Å; nearest metal Ga at 3.00 Å", "from_the_defect_Å": 3.15, "in_the_perfect_film": "O at 2.03, 2.12, 2.14, 2.17, 2.20 and 2.30 Å; nearest metal Ga at 2.96 Å", "moved_from_there_Å": 0.07, "in_the_perfect_film_in_r²SCAN": {"C_Q_MHz": 217, "η": 0.68}, "C_Q_MHz": {"r²SCAN": 199, "LAK": 197, "HSE06": 209}, "η": {"r²SCAN": 0.49, "LAK": 0.5, "HSE06": 0.49}}], "other_atoms_within_4_Å": {"columns": "the atom (and its neighbours), its distance from the defect in Å, C_Q in MHz in the perfect film in r²SCAN, the same here in r²SCAN, LAK and HSE06, and η here in r²SCAN", "rows": ["O 149 (InGa2) 1.68 4.81 -3.92 -3.75 -3.99 0.58", "Ga 63 (4 O) 2.52 -30.9 -15.9 -15.8 -16.6 0.70", "Ga 39 (5 O) 2.64 15.2 15.5 15.6 15.9 0.45", "Ga 51 (4 O) 2.77 22.8 17.8 17.8 18.4 0.98", "O 84 (InGa2) 2.85 5.31 3.41 3.23 3.52 0.50", "Ga 71 (5 O) 2.89 14.6 11.2 11.2 11.6 0.81", "O 77 (Ga3) 2.98 5.37 5.11 4.74 5.35 0.40", "O 98 (In2Ga) 2.99 5.46 5.35 4.88 5.62 0.44", "O 120 (Ga3) 3.17 6.06 5.94 5.65 6.10 0.50", "O 163 (Ga3) 3.32 5.77 6.08 5.64 6.32 0.45", "O 92 (Ga3) 3.35 5.34 5.57 5.18 5.79 0.34", "O 174 (In2Ga2) 3.47 3.09 2.96 2.71 3.14 0.47", "O 100 (In2Ga) 3.49 6.37 6.24 5.86 6.42 0.29", "In 13 (5 O) 3.56 132 214 210 225 0.14", "O 140 (Ga3) 3.59 5.73 5.30 4.99 5.50 0.61", "O 159 (In3Ga) 3.77 -1.41 -1.37 -1.23 -1.49 0.48", "Ga 38 (5 O, was 4 O) 3.81 -17.7 -17.0 -17.0 -17.4 0.87", "O 85 (InGa2) 3.82 6.01 6.01 5.73 6.16 0.32", "Ga 32 (5 O, was 4 O) 3.82 -28.1 -29.3 -29.7 -30.5 0.64", "O 90 (InGa2) 3.87 -3.57 3.89 3.67 4.01 0.77", "Ga 37 (4 O) 3.90 11.9 18.9 18.7 19.6 0.80", "O 154 (InGa2) 3.91 4.89 5.26 4.88 5.51 0.41", "O 169 (In2Ga2) 3.93 1.99 -1.98 -1.87 -2.08 0.39"]}, "run_times": ["r²SCAN ground state, with core levels and field gradients, in VASP, 2 runs (180 to 181 atoms): 476 to 738 s each on 16 vCPUs (AMD EPYC, Intel Xeon).", "LAK ground state, with core levels and field gradients, in VASP (181 atoms): 946 s on 16 vCPUs (AMD EPYC).", "HSE06 ground state, with core levels and field gradients, in VASP (181 atoms): 2,875 s on 16 vCPUs (AMD EPYC)."]}